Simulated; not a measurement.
{"formula": "LaScGe3", "space_group": "P6_3/mmc", "property": "relaxed structure and formation energy", "method": {"name": "r²SCAN", "program": "dft", "known_error": "On alloys and other crystals with few anions or none in our tests, it missed measured formation enthalpies by 0.05 eV per atom and volumes by 1.5% on average. Its competing phases and elements may have used any of our builds. Put on one zero, their energies agreed within 0.13 meV per atom in nine of ten, but about one magnetic run in fifty ended in another state."}, "notes": ["A learned potential took the relaxation's first steps, and DFT finished it. No distortion of lower symmetry was looked for, except any that an order of spins or orbitals brings, so the crystal may be unstable against one.", "The hull is built from a list of measured and predicted phases of these elements, in the same method. Most of those were relaxed by a learned potential and then loosely by DFT, which in a few left the potential's cell as it was.", "In our tests the cohesive energies of 22 transition metals missed by 0.4 eV per atom on average, and a compound carries its elements' errors in proportion.", "The states at the Fermi level are averaged over about 0.1 eV.", "The formation energy is relative to double hcp La, hcp Sc (ferromagnetic in r²SCAN, unlike the real metal; the moments lower that metal by about 40 meV per Sc atom) and diamond Ge.", "Our list of phases has no other structure of this formula, so none was compared."], "caution": "Some of these results are doubtful; see the notes after them.", "values": {"formation_energy_eV_per_atom": -0.787, "energy_above_hull_meV_per_atom": 28, "cohesive_energy_eV_per_atom": 4.71, "band_gap_eV": 0.0, "states_at_fermi_level_per_eV_per_atom": 0.51, "unenhanced_sommerfeld_coefficient_mJ_per_K2_per_mol_of_atoms": 1.19, "density_g_per_cm3": 5.99, "volume_Å3_per_atom": 22.29, "magnetic_order": "ferromagnetic", "kind_of_order_is_decided_in_this_method": true, "dimensions_of_bonding": 3, "is_polar": false, "nearest_neighbours_Å": {"Ge–Ge": 2.51, "Sc–Ge": 2.74, "La–Ge": 3.24}, "neighbours": {"La": "12 Ge (6 at 3.24 and 6 at 3.44 Å) [distorted anticuboctahedron]", "Sc": "6 Ge at 2.74 Å and 2 Sc at 3.12 Å", "Ge": "2 Ge at 2.51 Å, 2 Sc at 2.74 Å and 4 La (2 at 3.24 and 2 at 3.44 Å)"}, "lowest_mixture_of_other_formulas": [{"formula": "La6Ge11", "space_group": "P2_1/c", "share_of_atoms": 0.567, "formation_energy_eV_per_atom": -0.808, "structure_is_from": "the Materials Project"}, {"formula": "ScGe", "space_group": "Cmcm", "share_of_atoms": 0.4, "formation_energy_eV_per_atom": -0.895, "structure_is_from": "the Materials Project"}, {"formula": "Ge", "share_of_atoms": 0.033}], "energy_above_that_mixture_meV_per_atom": 28}, "structure": {"cell": {"a": 6.422, "c": 6.24}, "sites": [["La", "2c", "1/3", "2/3", 0.25], ["Sc", "2a", 0, 0, 0], ["Ge", "6h", 0.7972, 0.5944, 0.25]], "relaxed_in": "r²SCAN", "before_relaxation": {"source": "a calculated one from the Alexandria database", "space_group": "P6_3/mmc", "cell": {"a": 6.452, "c": 6.226}, "sites": [["La", "2c", "1/3", "2/3", 0.25], ["Sc", "2a", 0, 0, 0], ["Ge", "6h", 0.7982, 0.5964, 0.25]]}}, "notes_on_the_results": {"notes": ["The relaxed crystal is itself among the listed phases, one from Alexandria.", "DFT often gives a metal weak moments that the real one lacks, so this one's may not be real."]}, "run_times": {"relaxation_and_ground_state": ["The learned potential PET-MAD, first guess at the structure, which DFT may not use (10 atoms): 14 s on 4 vCPUs (AMD EPYC).", "r²SCAN single point, 14 runs: from 10 s (10 atoms, 6×6×6 k-mesh, light settings) to 6.7 min (20 atoms, 108 k-points, spin-polarised, light settings) on 4 vCPUs, summing to 12 min.", "r²SCAN single point, 2 runs (spin-polarised, light settings): 7 s (10 atoms, 6×6×6 k-mesh) and 47 s (40 atoms, 72 k-points) on 16 vCPUs.", "r²SCAN relaxation, 2 runs (10 atoms, 6×6×6 k-mesh): 12 s (6 steps) and 20 s (spin-polarised, 4 steps) on 4 vCPUs (AMD EPYC 9R45).", "r²SCAN single point with band energies (10 atoms, 8×8×8 k-mesh, bands at 102 k-points, spin-polarised): 46 s on 4 vCPUs (Intel Xeon 6975P-C).", "Together these used 70 vCPU-minutes."]}}